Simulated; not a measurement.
{"formula": "Ag3NiCl8", "space_group": "C2/m", "property": "band gap", "method": {"name": "HSE06, without phonons or spin–orbit coupling", "program": "dft", "known_error": "In our tests on 44 magnetic insulators of 3d metals, HSE06 missed the measured gap, mostly an edge of absorption, by 0.7 eV on average, and was usually too wide."}, "notes": ["Whether the gap is direct is judged in the zone of the magnetic cell, which is twice as large as the crystal's primitive cell and folds its bands.", "HSE06 can hold up moments and open a false gap in a compound that is really a metal, as many with one d electron or a mixed valence are.", "The remaining notes are on the crystal's structure and ground state.", "r²SCAN+U+rVV10 can choose the wrong magnetic order, or give one to a crystal that really has none."], "caution": "The crystal's structure or ground state is in some doubt; see the notes after the results.", "structure": {"cell": {"a": 13.603, "b": 7.07, "c": 6.874, "beta": 124.26}, "sites": [["Ag", "2a", 0, 0, 0], ["Ag", "4e", 0.25, 0.25, 0], ["Ni", "2b", 0, 0.5, 0], ["Cl", "4i", 0.2652, 0, 0.2606], ["Cl", "4i", 0.2788, 0, 0.7736], ["Cl", "8j", 0.0105, 0.255, 0.2518]], "relaxed_in": "r²SCAN+U+rVV10 (U = 2.4 eV on Ni)", "starting_structure": "a calculated one from the Alexandria database"}, "values": {"band_gap_eV": 0.75, "gap_type": "indirect", "least_direct_gap_eV": 1.11, "sizes_of_the_largest_moments_within_atomic_spheres_μB": {"Ni": 1.7, "Ag": 0.41, "Cl": 0.27}}, "ground_state": {"method": "r²SCAN+U+rVV10", "program": "dft", "energy_above_hull_meV_per_atom": 16, "band_gap_eV": 0.0, "magnetic_order": "antiferromagnetic"}, "notes_on_the_results": {"notes": ["The structure was relaxed as a metal's, since r²SCAN+U+rVV10 leaves it no gap.", "The remaining notes are on the crystal's structure and ground state.", "The crystal comes out as a metal with its U, which suits insulators: a U favours moments, and an order of charges or orbitals that would open a gap can be missed."]}, "run_times": {"this_property": ["HSE06 single point with band energies, 3 runs (24 atoms, 30 k-points, spin-polarised): from 91 s (bands at 4 k-points) to 1.7 min (bands at 5 k-points) on 32 vCPUs (Intel Xeon), summing to 4.8 min.", "PBEsol+U single point, 2 runs (24 atoms, 9 k-points, spin-polarised): 17 to 21 s each on 4 vCPUs (Intel Xeon).", "PBEsol+U search for the lowest filling of the orbitals (24 atoms, 9 k-points, spin-polarised, light settings): 27 s on 4 vCPUs (Intel Xeon).", "Together these used 2.7 vCPU-hours."]}}